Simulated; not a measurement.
{"formula": "SrYPd4In2", "space_group": "P-6m2", "property": "surface energy and work function", "of": {"face": "(1 0 -1 0)", "terminations": ["SrPd2, with YPd2 at 1.33 Å beneath it as cut", "2 In, with YPd2 at 1.33 Å beneath it as cut"]}, "method": {"name": "r²SCAN on a slab", "program": "dft", "known_error": "In our r²SCAN tests, work functions were 0.2 eV too low on average and up to 0.7 (37 faces of 16 crystals), and five elements' mean surface energies within 21% of measurement; compounds' are untested."}, "notes": ["The surface stress is rough: in our test on one face of a metal, it went from 0.8 to 1.9 N/m with the mesh and the thickness.", "The cut breaks 13.8 Pd–In (2.73 to 2.76 Å), 9.2 Sr–In (3.65 Å), 4.6 Pd–Pd (2.99 Å), 4.6 Sr–Pd (3.26 Å), 4.6 Y–In (3.47 Å) and 4.6 Y–Pd (3.04 Å) bonds per nm², for the two new faces together.", "The slab's two sides differ, so its energy and stress are their means, and any pair of numbers is in the order of the terminations.", "The slab is bare and stoichiometric. A learned potential (PET-OMat) chose its cut and starting positions, from which r²SCAN relaxed it, with its middle held. A reconstruction may have been missed, and no other thickness was tried."], "values": {"mean_surface_energy_J_per_m2": 1.15, "work_function_eV": [3.2, 4.12], "mean_tensile_surface_stress_averaged_over_directions_N_per_m": 0.9, "outer_atoms_move_out_from_slab_middle_A": [{"Sr": -0.07, "Pd": -0.2}, {"In": -0.05}]}, "structure": {"cell": {"a": 4.601, "c": 9.477}, "sites": [["Sr", "1a", 0, 0, 0], ["Y", "1d", "1/3", "2/3", 0.5], ["Pd", "2g", 0, 0, 0.3442], ["Pd", "2h", "1/3", "2/3", 0.1986], ["In", "2i", "2/3", "1/3", 0.2643]], "relaxed_in": "r²SCAN", "starting_structure": "a calculated one from the Open Quantum Materials Database", "slab": {"atoms": 24, "thickness_A": 12.0, "surface_cell": {"a": 4.6, "b": 9.48, "gamma": 90.0}}}, "ground_state": {"method": "r²SCAN", "program": "dft", "energy_above_hull_meV_per_atom": 21, "magnetic_order": "none"}, "notes_on_the_results": {"notes": ["Another cut of this face gives 1.16 J/m², as the mean of its two sides."]}, "run_times": {"this_property": ["The learned potential PET-OMat, first guess at the structure, which DFT may not use (8 atoms): 7 s on 4 vCPUs (AMD EPYC).", "The learned potential PET-OMat, screening and relaxations of candidate slabs, 3 runs (at most 112 atoms): from 60 s (1 face) to 5.2 min (12 faces) on 16 vCPUs, summing to 7.2 min.", "r²SCAN relaxation in a fixed cell, 6 runs (cell with vacuum): from 9 s (16 atoms, 64 k-points, 4 steps) to 5.0 min (48 atoms, 16 k-points, 5 steps) on 16 vCPUs, summing to 11 min.", "r²SCAN single point, 8 runs: from 20 s (16 atoms, 144 k-points, cell with vacuum) to 2.9 min (48 atoms, 36 k-points, cell with vacuum) on 16 vCPUs, summing to 13 min.", "r²SCAN single point, 3 runs (8 atoms): from 39 s (1,008 k-points) to 5.2 min (1,296 k-points) on 4 vCPUs (Intel Xeon), summing to 9.0 min.", "Together these used 8.9 vCPU-hours.", "These runs were for 6 cuts of its faces together."]}}